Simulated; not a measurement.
{"formula": "Sr2CaAg2", "space_group": "P4/mbm", "property": "Bader charges", "method": {"name": "r²SCAN, with Bader's analysis of the density", "program": "our DFT code", "known_error": "In our tests on over 100 crystals, our DFT code's and VASP's mean charges of an element differed by 0.01 e in the median, and by about 0.3 e at most, in perchlorates, where our DFT code's match a calculation with all the electrons."}, "notes": ["A Bader charge is not an oxidation state: in a salt it's usually smaller, and in an alloy it also counts how the atoms share the space.", "Our own script averages the atoms' charges, and gives any maximum of the density on a bond between two like atoms of a non-metal or metalloid to those atoms.", "Electrons between the atoms, as in an electride, count as an atom's unless the density has a maximum there."], "values": {"mean_charges_e": {"Sr": 1.23, "Ca": 0.71, "Ag": -1.59}, "mean_basin_volumes_Å3": {"Sr": 23.8, "Ca": 29.0, "Ag": 43.8}}, "structure": {"cell": {"a": 8.428, "c": 4.621}, "sites": [["Sr", "4g", 0.1692, 0.6692, 0], ["Ca", "2b", 0, 0, 0.5], ["Ag", "4h", 0.378, 0.878, 0.5]], "relaxed_in": "r²SCAN", "starting_structure": "a calculated one from the Open Quantum Materials Database"}, "ground_state": {"method": "r²SCAN", "program": "our DFT code", "energy_above_hull_meV_per_atom": 4, "magnetic_order": "none"}, "run_times": {"this_property": ["Our DFT code, r²SCAN single point with Bader charges (10 atoms, 252 k-points): 26 s on 4 vCPUs (AMD EPYC)."]}}